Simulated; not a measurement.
{"formula": "Er2MgSe4", "space_group": "Fd-3m", "property": "electric field gradients and quadrupole couplings", "method": {"name": "r²SCAN+rVV10", "program": "our DFT code", "known_error": "In our tests on 74 crystals, 83 quadrupole couplings of various elements lay typically 10% from the measured ones, and within 25% four times in five, though small ones can be far off."}, "notes": ["The gradients are for atoms at rest. Vzz is the tensor's principal value of largest size.", "The remaining notes are on the crystal's structure and ground state.", "Er is calculated as trivalent, with its 4f electrons held in the core, so their moment and levels are left out. Its PAW file is pslibrary's, regenerated with an added f projector that was set by agreement with VASP.", "The gap in r²SCAN+rVV10 is typically 20 to 30% too narrow, by our tests."], "caution": "The crystal's structure or ground state is in some doubt; see the notes after the results.", "structure": {"origin_choice": 2, "cell": {"a": 11.488}, "sites": [["Er", "16c", 0, 0, 0], ["Mg", "8b", 0.375, 0.375, 0.375], ["Se", "32e", 0.2452, 0.2452, 0.2452]], "relaxed_in": "r²SCAN+rVV10", "starting_structure": "a calculated one from the Materials Project"}, "values": {"sites": {"Er": {"Vzz_1e21_V_per_m2": null}, "Mg": {"Vzz_1e21_V_per_m2": 0.0}, "Se": {"Vzz_1e21_V_per_m2": 6.38, "asymmetry": 0.0, "Vzz_axis": "along ⟨111⟩ (towards a neighbouring Mg)"}}}, "ground_state": {"method": "r²SCAN+rVV10", "program": "our DFT code", "energy_above_hull_meV_per_atom": 4, "magnetic_order_without_4f_moments": "none"}, "notes_on_the_results": {"notes": ["In 10²¹ V/m², Vzz comes out as +1.26 (asymmetry 0.00) at Er. That isn't given as a value, since the 4f electrons are frozen as a round shell, which leaves out their own gradient.", "Among the atoms of Se, Vzz lies along 4 different directions.", "By Löwdin's projections, Se's p orbital along the axis of Vzz holds 1.64 electrons, and the two across it 1.65 each on average. These counts move charge from anions to cations, so they compare only between sites with like neighbours, and to about 0.03 electron. In our tests an imbalance of under 0.2 electron followed the gradient poorly.", "The remaining notes are on the crystal's structure and ground state.", "Learned potentials relaxed some other structures of this formula and put them higher, and DFT didn't calculate them, so one may still be lower."]}, "run_times": {"this_property": ["Our DFT code, r²SCAN+rVV10 single point with electric field gradients (14 atoms, 5×5×5 k-mesh): 25 s on 4 vCPUs (AMD EPYC).", "Our DFT code, r²SCAN+rVV10 single point (14 atoms, 5×5×5 k-mesh): 33 s on 4 vCPUs (AMD EPYC).", "Together these used 3.9 vCPU-minutes."]}}